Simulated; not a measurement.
{"formula": "AgZn2GaSe4", "space_group": "I-42m", "property": "relaxed structure and formation energy", "method": {"name": "r²SCAN", "program": "dft", "known_error": "On compounds other than oxides and halides in our tests, it missed measured formation enthalpies by 0.06 eV per atom and volumes by 1.6% on average. Its competing phases and elements may have used any of our builds. Put on one zero, their energies agreed within 0.13 meV per atom in nine of ten, but about one magnetic run in fifty ended in another state."}, "notes": ["A learned potential took the relaxation's first steps, and DFT finished it. No distortion of lower symmetry was looked for, except any that an order of spins or orbitals brings, so the crystal may be unstable against one.", "The hull is built from a list of measured and predicted phases of these elements, in the same method. Most of those were relaxed by a learned potential and then loosely by DFT, which in a few left the potential's cell as it was.", "In our tests the cohesive energies of 22 transition metals missed by 0.4 eV per atom on average, and a compound carries its elements' errors in proportion.", "The formation energy is relative to fcc Ag, hcp Zn, α-Ga and trigonal Se.", "The relaxed crystal is itself among the listed phases, one from the Materials Project.", "r²SCAN puts Cu's and Ag's filled d levels too high, so such a compound's gap is typically 0.6 to 1.1 eV too narrow, and can close."], "caution": "Some of these results are doubtful; see the notes after them.", "values": {"formation_energy_eV_per_atom": -0.687, "energy_above_hull_meV_per_atom": 9, "cohesive_energy_eV_per_atom": 3.03, "band_gap_eV": 1.27, "gap_is_direct": true, "least_direct_gap_eV": 1.27, "density_g_per_cm3": 5.45, "volume_Å3_per_atom": 23.76, "magnetic_order": "none", "dimensions_of_bonding": 3, "is_polar": false, "nearest_neighbours_Å": {"Ga–Se": 2.42, "Zn–Se": 2.47, "Ag–Se": 2.62}, "neighbours": {"Ag": "4 Se at 2.62 Å [AgSe₄ tetrahedron]", "Zn": "4 Se at 2.47 Å [ZnSe₄ tetrahedron]", "Ga": "4 Se at 2.42 Å [GaSe₄ tetrahedron]", "Se": "1 Ga at 2.42 Å, 2 Zn at 2.47 Å and 1 Ag at 2.62 Å"}, "lowest_mixture_of_other_formulas": [{"formula": "ZnSe", "space_group": "F-43m", "share_of_atoms": 0.5, "formation_energy_eV_per_atom": -0.851, "structure_is_from": "the Materials Project"}, {"formula": "AgGaSe2", "space_group": "I-42d", "share_of_atoms": 0.5, "formation_energy_eV_per_atom": -0.542, "structure_is_from": "the Materials Project"}], "energy_above_that_mixture_meV_per_atom": 9}, "structure": {"cell": {"a": 5.823, "c": 11.212}, "sites": [["Ag", "2a", 0, 0, 0], ["Zn", "4d", 0, 0.5, 0.25], ["Ga", "2b", 0, 0, 0.5], ["Se", "8i", 0.2346, 0.2346, 0.3707]], "relaxed_in": "r²SCAN", "before_relaxation": {"source": "a calculated one from the Materials Project", "space_group": "I-42m", "cell": {"a": 5.885, "c": 11.418}, "sites": [["Ag", "2a", 0, 0, 0], ["Zn", "4d", 0, 0.5, 0.25], ["Ga", "2b", 0, 0, 0.5], ["Se", "8i", 0.2359, 0.2359, 0.3711]]}}, "notes_on_the_results": {"notes": ["Through its 4 Se, Ag shares corners with 8 Zn and 4 Ga. Through its 4 Se, Zn shares corners with 4 Ag, 4 Zn (Zn–Se–Zn 113°) and 4 Ga. Through its 4 Se, Ga shares corners with 4 Ag and 8 Zn.", "Learned potentials relaxed some other structures of this formula and put them higher, and DFT didn't calculate them, so one may still be lower. The nearest is in space group Pm, and is estimated to lie about 45 meV per atom higher.", "No moments survive from a start with parallel spins.", "The band gap is direct, at Γ."]}, "run_times": {"relaxation_and_ground_state": ["The learned potential PET-MAD, first guess at the structure, which DFT may not use (8 atoms): 9 s on 4 vCPUs (Intel Xeon).", "r²SCAN single point, 2 runs (8 atoms): 9 s (200 k-points) and 13 s (75 k-points, spin-polarised) on 4 vCPUs (Intel Xeon 6975P-C).", "r²SCAN relaxation (8 atoms, 75 k-points, 3 steps): 9 s on 4 vCPUs (Intel Xeon 6975P-C).", "r²SCAN single point with band energies, 2 runs (8 atoms, 75 k-points): 7 s (bands at 3 k-points) and 10 s (bands at 49 k-points) on 4 vCPUs.", "Together these used 3.8 vCPU-minutes."]}}